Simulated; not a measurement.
{"formula": "CaGe3S4", "space_group": "Cmcm", "property": "band gap", "method": {"name": "HSE06, without phonons or spin–orbit coupling, but for the values that name the coupling", "program": "dft", "known_error": "In our tests on 150 semiconductors to which it gave 1 to 4 eV, HSE06 missed the measured gap by 0.3 eV on average, and was up to about 1 eV too narrow in ionic ones."}, "notes": ["Coordinates of k are in the reciprocal axes of the conventional cell."], "values": {"band_gap_eV": 1.08, "gap_type": "direct", "valence_top_at": "zone-boundary point k = (0, 1, 0)", "conduction_bottom_at": "zone-boundary point k = (0, 1, 0)", "least_direct_gap_eV": 1.08, "band_gap_with_spin_orbit_eV": 1.07}, "structure": {"cell": {"a": 7.726, "b": 8.244, "c": 11.128}, "sites": [["Ca", "4c", 0, 0.2416, 0.25], ["Ge", "4c", 0, 0.7813, 0.25], ["Ge", "8e", 0.2794, 0, 0], ["S", "8f", 0, 0.2879, 0.5033], ["S", "8g", 0.2364, 0.9798, 0.25]], "relaxed_in": "r²SCAN", "starting_structure": "a calculated one from the Open Quantum Materials Database"}, "ground_state": {"method": "r²SCAN", "program": "dft", "energy_above_hull_meV_per_atom": 122, "band_gap_eV": 0.79, "magnetic_order": "none"}, "notes_on_the_results": {"notes": ["The gap with spin–orbit coupling is HSE06's, less the 0.01 eV that the coupling takes from the gap in r²SCAN on this structure."]}, "run_times": {"this_property": ["HSE06 single point with band energies (16 atoms, 75 k-points, bands at 3 k-points): 71 s on 16 vCPUs (AMD EPYC).", "r²SCAN+SOC single point with band energies (16 atoms, 48 k-points, with a search for the band edges over many further k-points): 29 s on 16 vCPUs (AMD EPYC).", "Together these used 27 vCPU-minutes.", "Of these, the runs added for a study of the band edges with spin–orbit coupling (methods run: r²SCAN+SOC) used 7.7 vCPU-minutes.", "A calculation may also rest on runs that weren't added for it."]}}